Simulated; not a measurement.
{"formula": "ErIBr2", "space_group": "C2/m", "property": "relaxed structure and formation energy", "method": {"name": "r²SCAN+rVV10", "program": "our DFT code", "known_error": "On layered crystals in our tests, it missed measured formation enthalpies by 0.08 eV per atom and volumes by 1.9% on average. Its competing phases and elements may have used any of our builds. Put on one zero, their energies agreed within 0.13 meV per atom in nine of ten, but about one magnetic run in fifty ended in another state."}, "notes": ["The values with spin–orbit coupling rest on a further run, with no atom moved. All the others leave it out. In our tests on six compounds, our DFT code and VASP differed by 0.01 eV per atom on average in the coupling's effect on the formation energy.", "The hull is built from a list of measured and predicted phases of these elements, in the same method. Most of those were relaxed by a learned potential and then loosely by DFT, which in a few left the potential's cell as it was.", "Our list of phases has no other structure of this formula, so none was compared.", "Er is calculated as trivalent, with its 4f electrons held in the core, so their moment and levels are left out. Its PAW file is pslibrary's, regenerated with an added f projector that was set by agreement with VASP.", "Holding 4f in the core leaves false steps in formation energy from one lanthanide to the next. The energy above the hull mostly cancels these steps. A frozen 4f shell overstates the lanthanides' contraction. In our r²SCAN tests against measured cells, insulators' volumes were typically 2% too large with Pr or Nd and 1 to 2% too small with Dy to Tm, against 0.5% too large with Y, La or Lu.", "The gap in r²SCAN+rVV10 is usually too narrow, but the 4f levels that are left out, above all Pr's and Tb's, can really lie inside a wide gap, and make the real one narrower still.", "With spin–orbit coupling a gap in r²SCAN+rVV10 is usually too narrow, so it needn't be nearer the real one than the gap without.", "Its values with spin–orbit coupling are our DFT code's without it, plus the changes that VASP finds in r²SCAN, since our DFT code can't add it with our PAW files that hold 4f electrons in the core."], "structure": {"cell": {"a": 6.984, "b": 12.694, "c": 6.848, "beta": 106.43}, "sites": [["Er", "4g", 0, 0.1689, 0], ["I", "4i", 0.2348, 0, 0.2674], ["Br", "8j", 0.2574, 0.1804, 0.7598]], "relaxed_in": "r²SCAN+rVV10", "before_relaxation": {"source": "a calculated one, made by putting other elements into a structure from the Materials Project or the Crystallography Open Database and relaxing it with the learned potential PET-OMat", "space_group": "C2/m", "cell": {"a": 7.228, "b": 12.912, "c": 7.465, "beta": 108.1}, "sites": [["Er", "4g", 0, 0.1705, 0], ["I", "4i", 0.2282, 0, 0.249], ["Br", "8j", 0.244, 0.1851, 0.7751]]}}, "values": {"formation_energy_eV_per_atom": -1.95, "energy_above_hull_meV_per_atom": 2, "band_gap_eV": 3.64, "gap_is_direct": false, "least_direct_gap_eV": 3.86, "density_g_per_cm3": 5.18, "volume_Å3_per_atom": 36.39, "magnetic_order_without_4f_moments": "none", "formation_energy_with_spin_orbit_eV_per_atom": -1.936, "band_gap_with_spin_orbit_eV": 3.39, "least_direct_gap_with_spin_orbit_eV": 3.74, "dimensions_of_bonding": 2, "is_polar": false, "nearest_neighbours_Å": {"Er–Br": 2.76, "Er–I": 2.99}, "neighbours": {"Er": "4 Br (2 at 2.76 and 2 at 2.77 Å) and 2 I at 2.99 Å [ErBr₄I₂ octahedron, angles 86 to 94°]", "I": "2 Er at 2.99 Å (92° apart)", "Br": "2 Er at 2.76 and 2.77 Å (94° apart)"}, "lowest_mixture_of_other_formulas": [{"formula": "ErBr3", "space_group": "C2/m", "share_of_atoms": 0.667, "formation_energy_eV_per_atom": -2.126, "structure_is_by_analogy": true}, {"formula": "ErI3", "space_group": "R-3", "share_of_atoms": 0.333, "formation_energy_eV_per_atom": -1.603, "structure_is_by_analogy": true}], "energy_above_that_mixture_meV_per_atom": 2}, "notes_on_the_results": {"notes": ["DFT reaches this structure both by itself and after a learned potential has taken the relaxation's first steps. No distortion of lower symmetry was looked for, except any that an order of spins or orbitals brings, so the crystal may be unstable against one.", "Through its 2 I and 4 Br, Er shares edges with 3 Er.", "The strongest bonds, judged by their lengths, form layers, and the shortest contact between those is Br–Br at 3.95 Å.", "The formation energy is relative to hcp Er (taken without spin, though weak 5d moments would lower that metal by about 20 meV per atom in r²SCAN with 4f frozen), solid I₂ and solid Br₂.", "No moments survive from a start with parallel spins.", "The band gap is indirect, from Γ to the zone-boundary point k = (0, 1, 0). The least direct gap lies at a point near k = (0.08, 1, 0). Here k is in the reciprocal axes of the conventional cell.", "In VASP's r²SCAN, the gap with spin–orbit coupling is 3.43 eV, against 3.68 eV without it. Its band edges weren't searched for again with spin–orbit coupling, so its gap with that may be too wide."]}, "run_times": {"relaxation_and_ground_state": ["The learned potential PET-OMat, first guess at the structure, which DFT may not use (8 atoms): 7 s on 4 vCPUs (Intel Xeon).", "Our DFT code, r²SCAN+rVV10 single point, 2 runs (8 atoms, 30 k-points, spin-polarised): 14 to 22 s each on 4 vCPUs (Intel Xeon).", "Our DFT code, r²SCAN+rVV10 relaxation, 2 runs (8 atoms): 12 s (30 k-points, 9 steps) and 16 s (135 k-points, 3 steps) on 16 vCPUs (Intel Xeon).", "Our DFT code, r²SCAN+rVV10 relaxation, 3 runs (8 atoms): from 15 s (36 k-points, 2 steps) to 19 s (3×3×3 k-mesh, 6 steps) on 4 vCPUs (Intel Xeon), summing to 50 s.", "Our DFT code, r²SCAN+rVV10 single point with band energies (8 atoms, 36 k-points, bands at 65 k-points): 8 s on 16 vCPUs (Intel Xeon).", "Our DFT code, r²SCAN+rVV10 single point with band energies, 2 runs (8 atoms, 36 k-points): 11 s (bands at 15 k-points) and 16 s (bands at 10 k-points) on 4 vCPUs (Intel Xeon)."]}}